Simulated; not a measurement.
{"formula": "SrThCu2Si2", "space_group": "P-3m1", "property": "relaxed structure and formation energy", "method": {"name": "r²SCAN", "program": "our DFT code", "known_error": "On alloys and other crystals with few anions or none in our tests, it missed measured formation enthalpies by 0.05 eV per atom and volumes by 1.5% on average. Its competing phases and elements may have used any of our builds. Put on one zero, their energies agreed within 0.13 meV per atom in nine of ten, but about one magnetic run in fifty ended in another state."}, "notes": ["A learned potential took the relaxation's first steps, and DFT finished it. No distortion of lower symmetry was looked for, except any that an order of spins or orbitals brings, so the crystal may be unstable against one.", "The values with spin–orbit coupling rest on a further run, with no atom moved. All the others leave it out. In our tests on ThN and ThTe, the coupling raised the formation energy by 0.01 eV per atom in our DFT code, but by 0.06 and 0.03 in VASP.", "The hull is built from a list of measured and predicted phases of these elements, in the same method. Most of those were relaxed by a learned potential and then loosely by DFT, which in a few left the potential's cell as it was.", "In our tests the cohesive energies of 22 transition metals missed by 0.4 eV per atom on average, and a compound carries its elements' errors in proportion.", "In our tests the cohesive energies of Th to Cm missed by up to 1 eV per atom.", "The states at the Fermi level are averaged over about 0.1 eV.", "The formation energy is relative to fcc Sr (ferromagnetic in r²SCAN, unlike the real metal; the moments lower that metal by about 8 meV per Sr atom), fcc Th, fcc Cu and diamond Si.", "Our list of phases has no other structure of this formula, so none was compared.", "Thorium has no stable isotope, so this crystal is radioactive."], "structure": {"cell": {"a": 4.204, "c": 8.398}, "sites": [["Sr", "1a", 0, 0, 0], ["Th", "1b", 0, 0, 0.5], ["Cu", "2d", "1/3", "2/3", 0.269], ["Si", "2d", "1/3", "2/3", 0.7283]], "relaxed_in": "r²SCAN", "before_relaxation": {"source": "a calculated one from the Alexandria database", "space_group": "P-3m1", "cell": {"a": 4.242, "c": 8.306}, "sites": [["Sr", "1a", 0, 0, 0], ["Th", "1b", 0, 0, 0.5], ["Cu", "2d", "1/3", "2/3", 0.2685], ["Si", "2d", "1/3", "2/3", 0.7252]]}}, "values": {"formation_energy_eV_per_atom": -0.575, "energy_above_hull_meV_per_atom": 0, "cohesive_energy_eV_per_atom": 4.72, "band_gap_eV": 0.0, "states_at_fermi_level_per_eV_per_atom": 0.29, "unenhanced_sommerfeld_coefficient_mJ_per_K2_per_mol_of_atoms": 0.69, "density_g_per_cm3": 6.5, "volume_Å3_per_atom": 21.42, "magnetic_order": "none", "formation_energy_with_spin_orbit_eV_per_atom": -0.579, "band_gap_with_spin_orbit_eV": 0.0, "states_at_fermi_level_with_spin_orbit_per_eV_per_atom": 0.29, "dimensions_of_bonding": 3, "is_polar": false, "nearest_neighbours_Å": {"Cu–Si": 2.43, "Th–Si": 3.09, "Sr–Cu": 3.32}, "neighbours": {"Sr": "6 Cu at 3.32 Å and 6 Si at 3.33 Å", "Th": "6 Si at 3.09 Å and 6 Cu at 3.11 Å", "Cu": "3 Si at 2.43 Å, 3 Th at 3.11 Å and 3 Sr at 3.32 Å", "Si": "3 Cu at 2.43 Å, 3 Th at 3.09 Å and 3 Sr at 3.33 Å"}, "lowest_mixture_of_other_formulas": [{"formula": "Th3Cu4Si4", "space_group": "Immm", "share_of_atoms": 0.611, "formation_energy_eV_per_atom": -0.67, "structure_is_from": "Alexandria"}, {"formula": "Sr2Cu3Si2", "space_group": "R-3m", "share_of_atoms": 0.216, "formation_energy_eV_per_atom": -0.369, "structure_is_from": "our own calculations"}, {"formula": "Sr2Si", "space_group": "Pnma", "share_of_atoms": 0.148, "formation_energy_eV_per_atom": -0.463, "structure_is_from": "the Materials Project"}, {"formula": "SrCu3", "space_group": "R-3m", "share_of_atoms": 0.025, "formation_energy_eV_per_atom": -0.062, "structure_is_from": "OQMD"}], "energy_above_that_mixture_meV_per_atom": -16}, "notes_on_the_results": {"notes": ["The relaxed crystal is itself among the listed phases, one from Alexandria.", "No lower state came from starting with parallel or opposed spins.", "Its electrons could fill whole bands, but these overlap the next by at least 0.84 eV."]}, "run_times": {"relaxation_and_ground_state": ["The learned potential PET-MAD, first guess at the structure, which DFT may not use (6 atoms): 16 s on 4 vCPUs (AMD EPYC).", "Our DFT code, r²SCAN single point, 9 runs (6 atoms): from 8 s (375 k-points, light settings) to 17 s (882 k-points) on 4 vCPUs (Intel Xeon), summing to 1.7 min.", "Our DFT code, r²SCAN single point, 3 runs (12 atoms, spin-polarised, light settings): from 9 s (225 k-points) to 38 s (288 k-points) on 16 vCPUs (Intel Xeon), summing to 74 s.", "Our DFT code, r²SCAN relaxation (6 atoms, 375 k-points, 5 steps): 16 s on 4 vCPUs (Intel Xeon).", "Our DFT code, r²SCAN relaxation (6 atoms, 882 k-points, 4 steps): 12 s on 16 vCPUs (Intel Xeon).", "Our DFT code, r²SCAN single point with band energies (6 atoms, 450 k-points, bands at 212 k-points): 31 s on 4 vCPUs (Intel Xeon).", "Our DFT code, r²SCAN single point with density of states (6 atoms, 196 k-points, 1,568-point k-mesh for the density of states): 14 s on 4 vCPUs (Intel Xeon).", "Our DFT code, r²SCAN+SOC single point with density of states (6 atoms, 196 k-points, 1,568-point k-mesh for the density of states): 52 s on 16 vCPUs (Intel Xeon).", "Together these used 49 vCPU-minutes."]}}